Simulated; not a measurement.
{"series": "on hydroxylated monoclinic HfO₂(-111), with 2.3 terminal OH and 2.3 bridging OH per nm²: MMe₃ binds at O–H and loses Me as CH₄", "what_changes": "the central atom M", "about": "These values are gathered from the members' own records, and the series may have further members that aren't given here. A pair of members is compared in the methods that have both. The methods disagree on it if two put it in opposite orders, each by more than any stated margin, and it's otherwise too close to tell if one is within that margin. Signs are counted likewise. A percentage is null where the mean size is within the margin. Agreement between methods doesn't show that they're right.", "quantities": [{"quantity": "the barrier from the lowest earlier minimum on the surface to the saddle, in eV", "methods_and_checks": ["Plane-wave PAW DFT on slabs in the DFT code, with no zero-point terms. A learned potential proposed the structures, r²SCAN+rVV10 converged them, and any other method is a single point on those. This sort of step missed our check against measurements. Against 4 measured apparent activation energies, of silanes with silica's OH and of water with Al–CH₃, with zero-point terms added, r²SCAN+rVV10 was off by 0.27 eV on average (31% of their mean size), and too low in 2. On the same structures the error was 0.26 eV (30%) in HSE06-D3(BJ), 0.28 eV (33%) in rev-vdW-DF2, 0.48 eV (56%) in RPBE. Of 5 differences over 0.3 eV between those cases, r²SCAN+rVV10 had the right sign in 3, and was off by 0.45 eV (55%) on average. One reference was measured in supercritical CO₂, and one is our slope through two measured rates. No barrier of a metal precursor, or on a nitride, was checked. As a rough test of energies, one molecule's ligand exchanges in r²SCAN+rVV10 released this share of a whole cycle's measured heat, which includes the film's condensation: 72% for Al₂O₃. RPBE has no dispersion term, so can put a state that dispersion binds, as it does a large adsorbed molecule, far too high. The methods' agreement is therefore also counted without it."], "members": [{"member": "Al (monomer)", "r²SCAN+rVV10": 0.58, "HSE06-D3(BJ)": 0.61, "rev-vdW-DF2": 0.54, "RPBE": 0.52, "ωB97M-V": 0.73}, {"member": "In", "r²SCAN+rVV10": 0.69, "HSE06-D3(BJ)": 0.73, "rev-vdW-DF2": 0.66, "RPBE": 0.77, "ωB97M-V": 0.85}], "agreement": {"margin": 0.03, "all methods but RPBE": {"on_each_member's_sign": {"agree": 2, "disagree": 0}, "on_each_pair's_order": {"agree": 1, "disagree": 0}}, "all methods": {"on_each_member's_sign": {"agree": 2, "disagree": 0}, "on_each_pair's_order": {"agree": 1, "disagree": 0}}, "HSE06-D3(BJ) against r²SCAN+rVV10": {"on_each_member's_sign": {"agree": 2, "disagree": 0}, "on_each_pair's_order": {"agree": 1, "disagree": 0}, "mean_difference": 0.035, "mean_absolute_difference_as_percent_of_the_mean_size": 5.5, "mean_absolute_difference_in_changes_between_members_as_percent_of_their_mean_size": 9.1}, "rev-vdW-DF2 against r²SCAN+rVV10": {"on_each_member's_sign": {"agree": 2, "disagree": 0}, "on_each_pair's_order": {"agree": 1, "disagree": 0}, "mean_difference": -0.035, "mean_absolute_difference_as_percent_of_the_mean_size": 5.5, "mean_absolute_difference_in_changes_between_members_as_percent_of_their_mean_size": 9.1}, "ωB97M-V against r²SCAN+rVV10": {"on_each_member's_sign": {"agree": 2, "disagree": 0}, "on_each_pair's_order": {"agree": 1, "disagree": 0}, "mean_difference": 0.155, "mean_absolute_difference_as_percent_of_the_mean_size": 24.4, "mean_absolute_difference_in_changes_between_members_as_percent_of_their_mean_size": 9.1}, "RPBE against r²SCAN+rVV10": {"on_each_member's_sign": {"agree": 2, "disagree": 0}, "on_each_pair's_order": {"agree": 1, "disagree": 0}, "mean_difference": 0.01, "mean_absolute_difference_as_percent_of_the_mean_size": 11.0, "mean_absolute_difference_in_changes_between_members_as_percent_of_their_mean_size": 127.3}}}, {"quantity": "the largest rise on the whole way from the reactants to the products, any desorption included, in eV", "methods_and_checks": ["Plane-wave PAW DFT on slabs in the DFT code, with no zero-point terms. A learned potential proposed the structures, r²SCAN+rVV10 converged them, and any other method is a single point on those. This sort of step missed our check against measurements. Against 4 measured apparent activation energies, of silanes with silica's OH and of water with Al–CH₃, with zero-point terms added, r²SCAN+rVV10 was off by 0.27 eV on average (31% of their mean size), and too low in 2. On the same structures the error was 0.26 eV (30%) in HSE06-D3(BJ), 0.28 eV (33%) in rev-vdW-DF2, 0.48 eV (56%) in RPBE. Of 5 differences over 0.3 eV between those cases, r²SCAN+rVV10 had the right sign in 3, and was off by 0.45 eV (55%) on average. One reference was measured in supercritical CO₂, and one is our slope through two measured rates. No barrier of a metal precursor, or on a nitride, was checked. As a rough test of energies, one molecule's ligand exchanges in r²SCAN+rVV10 released this share of a whole cycle's measured heat, which includes the film's condensation: 72% for Al₂O₃. RPBE has no dispersion term, so can put a state that dispersion binds, as it does a large adsorbed molecule, far too high. The methods' agreement is therefore also counted without it."], "members": [{"member": "Al (monomer)", "r²SCAN+rVV10": 0.58, "HSE06-D3(BJ)": 0.61, "rev-vdW-DF2": 0.54, "RPBE": 0.52, "ωB97M-V": 0.73}, {"member": "In", "r²SCAN+rVV10": 0.69, "HSE06-D3(BJ)": 0.73, "rev-vdW-DF2": 0.66, "RPBE": 1.1, "ωB97M-V": 0.85}], "agreement": {"margin": 0.03, "all methods but RPBE": {"on_each_member's_sign": {"agree": 2, "disagree": 0}, "on_each_pair's_order": {"agree": 1, "disagree": 0}}, "all methods": {"on_each_member's_sign": {"agree": 2, "disagree": 0}, "on_each_pair's_order": {"agree": 1, "disagree": 0}}, "HSE06-D3(BJ) against r²SCAN+rVV10": {"on_each_member's_sign": {"agree": 2, "disagree": 0}, "on_each_pair's_order": {"agree": 1, "disagree": 0}, "mean_difference": 0.035, "mean_absolute_difference_as_percent_of_the_mean_size": 5.5, "mean_absolute_difference_in_changes_between_members_as_percent_of_their_mean_size": 9.1}, "rev-vdW-DF2 against r²SCAN+rVV10": {"on_each_member's_sign": {"agree": 2, "disagree": 0}, "on_each_pair's_order": {"agree": 1, "disagree": 0}, "mean_difference": -0.035, "mean_absolute_difference_as_percent_of_the_mean_size": 5.5, "mean_absolute_difference_in_changes_between_members_as_percent_of_their_mean_size": 9.1}, "ωB97M-V against r²SCAN+rVV10": {"on_each_member's_sign": {"agree": 2, "disagree": 0}, "on_each_pair's_order": {"agree": 1, "disagree": 0}, "mean_difference": 0.155, "mean_absolute_difference_as_percent_of_the_mean_size": 24.4, "mean_absolute_difference_in_changes_between_members_as_percent_of_their_mean_size": 9.1}, "RPBE against r²SCAN+rVV10": {"on_each_member's_sign": {"agree": 2, "disagree": 0}, "on_each_pair's_order": {"agree": 1, "disagree": 0}, "mean_difference": 0.175, "mean_absolute_difference_as_percent_of_the_mean_size": 37.0, "mean_absolute_difference_in_changes_between_members_as_percent_of_their_mean_size": 427.3}}}, {"quantity": "the saddle's energy from the gas, in eV", "methods_and_checks": ["Plane-wave PAW DFT on slabs in the DFT code, with no zero-point terms. A learned potential proposed the structures, r²SCAN+rVV10 converged them, and any other method is a single point on those. This sort of step missed our check against measurements. Against 4 measured apparent activation energies, of silanes with silica's OH and of water with Al–CH₃, with zero-point terms added, r²SCAN+rVV10 was off by 0.27 eV on average (31% of their mean size), and too low in 2. On the same structures the error was 0.26 eV (30%) in HSE06-D3(BJ), 0.28 eV (33%) in rev-vdW-DF2, 0.48 eV (56%) in RPBE. Of 5 differences over 0.3 eV between those cases, r²SCAN+rVV10 had the right sign in 3, and was off by 0.45 eV (55%) on average. One reference was measured in supercritical CO₂, and one is our slope through two measured rates. No barrier of a metal precursor, or on a nitride, was checked. As a rough test of energies, one molecule's ligand exchanges in r²SCAN+rVV10 released this share of a whole cycle's measured heat, which includes the film's condensation: 72% for Al₂O₃. RPBE has no dispersion term, so can put a state that dispersion binds, as it does a large adsorbed molecule, far too high. The methods' agreement is therefore also counted without it."], "members": [{"member": "Al (monomer)", "r²SCAN+rVV10": -1.59, "HSE06-D3(BJ)": -1.62, "rev-vdW-DF2": -1.12, "RPBE": 0.29, "ωB97M-V": -1.43}, {"member": "In", "r²SCAN+rVV10": -0.74, "HSE06-D3(BJ)": -0.69, "rev-vdW-DF2": -0.32, "RPBE": 1.1, "ωB97M-V": -0.56}], "agreement": {"margin": 0.03, "all methods but RPBE": {"on_each_member's_sign": {"agree": 2, "disagree": 0}, "on_each_pair's_order": {"agree": 1, "disagree": 0}}, "all methods": {"on_each_member's_sign": {"agree": 0, "disagree": 2}, "on_each_pair's_order": {"agree": 1, "disagree": 0}}, "HSE06-D3(BJ) against r²SCAN+rVV10": {"on_each_member's_sign": {"agree": 2, "disagree": 0}, "on_each_pair's_order": {"agree": 1, "disagree": 0}, "mean_difference": 0.01, "mean_absolute_difference_as_percent_of_the_mean_size": 3.4, "mean_absolute_difference_in_changes_between_members_as_percent_of_their_mean_size": 9.4}, "rev-vdW-DF2 against r²SCAN+rVV10": {"on_each_member's_sign": {"agree": 2, "disagree": 0}, "on_each_pair's_order": {"agree": 1, "disagree": 0}, "mean_difference": 0.445, "mean_absolute_difference_as_percent_of_the_mean_size": 38.2, "mean_absolute_difference_in_changes_between_members_as_percent_of_their_mean_size": 5.9}, "ωB97M-V against r²SCAN+rVV10": {"on_each_member's_sign": {"agree": 2, "disagree": 0}, "on_each_pair's_order": {"agree": 1, "disagree": 0}, "mean_difference": 0.17, "mean_absolute_difference_as_percent_of_the_mean_size": 14.6, "mean_absolute_difference_in_changes_between_members_as_percent_of_their_mean_size": 2.4}, "RPBE against r²SCAN+rVV10": {"on_each_member's_sign": {"agree": 0, "disagree": 2}, "on_each_pair's_order": {"agree": 1, "disagree": 0}, "mean_difference": 1.86, "mean_absolute_difference_as_percent_of_the_mean_size": 159.7, "mean_absolute_difference_in_changes_between_members_as_percent_of_their_mean_size": 4.7}}}, {"quantity": "the adsorption energy, in eV", "methods_and_checks": ["Plane-wave PAW DFT on slabs in the DFT code, with no zero-point terms. A learned potential proposed the structures, r²SCAN+rVV10 converged them, and any other method is a single point on those. This sort of step missed our check against measurements. Against 4 measured apparent activation energies, of silanes with silica's OH and of water with Al–CH₃, with zero-point terms added, r²SCAN+rVV10 was off by 0.27 eV on average (31% of their mean size), and too low in 2. On the same structures the error was 0.26 eV (30%) in HSE06-D3(BJ), 0.28 eV (33%) in rev-vdW-DF2, 0.48 eV (56%) in RPBE. Of 5 differences over 0.3 eV between those cases, r²SCAN+rVV10 had the right sign in 3, and was off by 0.45 eV (55%) on average. One reference was measured in supercritical CO₂, and one is our slope through two measured rates. No barrier of a metal precursor, or on a nitride, was checked. As a rough test of energies, one molecule's ligand exchanges in r²SCAN+rVV10 released this share of a whole cycle's measured heat, which includes the film's condensation: 72% for Al₂O₃. RPBE has no dispersion term, so can put a state that dispersion binds, as it does a large adsorbed molecule, far too high. The methods' agreement is therefore also counted without it."], "members": [{"member": "Al (monomer)", "r²SCAN+rVV10": -2.17, "HSE06-D3(BJ)": -2.23, "rev-vdW-DF2": -1.66, "RPBE": -0.23, "ωB97M-V": -2.16}, {"member": "In", "r²SCAN+rVV10": -1.43, "HSE06-D3(BJ)": -1.42, "rev-vdW-DF2": -0.98, "RPBE": 0.33, "ωB97M-V": -1.42}], "agreement": {"margin": 0.03, "all methods but RPBE": {"on_each_member's_sign": {"agree": 2, "disagree": 0}, "on_each_pair's_order": {"agree": 1, "disagree": 0}}, "all methods": {"on_each_member's_sign": {"agree": 1, "disagree": 1}, "on_each_pair's_order": {"agree": 1, "disagree": 0}}, "HSE06-D3(BJ) against r²SCAN+rVV10": {"on_each_member's_sign": {"agree": 2, "disagree": 0}, "on_each_pair's_order": {"agree": 1, "disagree": 0}, "mean_difference": -0.025, "mean_absolute_difference_as_percent_of_the_mean_size": 1.9, "mean_absolute_difference_in_changes_between_members_as_percent_of_their_mean_size": 9.5}, "rev-vdW-DF2 against r²SCAN+rVV10": {"on_each_member's_sign": {"agree": 2, "disagree": 0}, "on_each_pair's_order": {"agree": 1, "disagree": 0}, "mean_difference": 0.48, "mean_absolute_difference_as_percent_of_the_mean_size": 26.7, "mean_absolute_difference_in_changes_between_members_as_percent_of_their_mean_size": 8.1}, "ωB97M-V against r²SCAN+rVV10": {"on_each_member's_sign": {"agree": 2, "disagree": 0}, "on_each_pair's_order": {"agree": 1, "disagree": 0}, "mean_difference": 0.01, "mean_absolute_difference_as_percent_of_the_mean_size": 0.6, "mean_absolute_difference_in_changes_between_members_as_percent_of_their_mean_size": 0.0}, "RPBE against r²SCAN+rVV10": {"on_each_member's_sign": {"agree": 1, "disagree": 1}, "on_each_pair's_order": {"agree": 1, "disagree": 0}, "mean_difference": 1.85, "mean_absolute_difference_as_percent_of_the_mean_size": 102.8, "mean_absolute_difference_in_changes_between_members_as_percent_of_their_mean_size": 24.3}}}, {"quantity": "the reaction energy, in eV", "methods_and_checks": ["Plane-wave PAW DFT on slabs in the DFT code, with no zero-point terms. A learned potential proposed the structures, r²SCAN+rVV10 converged them, and any other method is a single point on those. This sort of step missed our check against measurements. Against 4 measured apparent activation energies, of silanes with silica's OH and of water with Al–CH₃, with zero-point terms added, r²SCAN+rVV10 was off by 0.27 eV on average (31% of their mean size), and too low in 2. On the same structures the error was 0.26 eV (30%) in HSE06-D3(BJ), 0.28 eV (33%) in rev-vdW-DF2, 0.48 eV (56%) in RPBE. Of 5 differences over 0.3 eV between those cases, r²SCAN+rVV10 had the right sign in 3, and was off by 0.45 eV (55%) on average. One reference was measured in supercritical CO₂, and one is our slope through two measured rates. No barrier of a metal precursor, or on a nitride, was checked. As a rough test of energies, one molecule's ligand exchanges in r²SCAN+rVV10 released this share of a whole cycle's measured heat, which includes the film's condensation: 72% for Al₂O₃. RPBE has no dispersion term, so can put a state that dispersion binds, as it does a large adsorbed molecule, far too high. The methods' agreement is therefore also counted without it."], "members": [{"member": "Al (monomer)", "r²SCAN+rVV10": -3.37, "HSE06-D3(BJ)": -3.39, "rev-vdW-DF2": -3.06, "RPBE": -2.39, "ωB97M-V": -3.35}, {"member": "In", "r²SCAN+rVV10": -2.25, "HSE06-D3(BJ)": -2.24, "rev-vdW-DF2": -1.98, "RPBE": -1.37, "ωB97M-V": -2.19}], "agreement": {"margin": 0.03, "all methods but RPBE": {"on_each_member's_sign": {"agree": 2, "disagree": 0}, "on_each_pair's_order": {"agree": 1, "disagree": 0}}, "all methods": {"on_each_member's_sign": {"agree": 2, "disagree": 0}, "on_each_pair's_order": {"agree": 1, "disagree": 0}}, "HSE06-D3(BJ) against r²SCAN+rVV10": {"on_each_member's_sign": {"agree": 2, "disagree": 0}, "on_each_pair's_order": {"agree": 1, "disagree": 0}, "mean_difference": -0.005, "mean_absolute_difference_as_percent_of_the_mean_size": 0.5, "mean_absolute_difference_in_changes_between_members_as_percent_of_their_mean_size": 2.7}, "rev-vdW-DF2 against r²SCAN+rVV10": {"on_each_member's_sign": {"agree": 2, "disagree": 0}, "on_each_pair's_order": {"agree": 1, "disagree": 0}, "mean_difference": 0.29, "mean_absolute_difference_as_percent_of_the_mean_size": 10.3, "mean_absolute_difference_in_changes_between_members_as_percent_of_their_mean_size": 3.6}, "ωB97M-V against r²SCAN+rVV10": {"on_each_member's_sign": {"agree": 2, "disagree": 0}, "on_each_pair's_order": {"agree": 1, "disagree": 0}, "mean_difference": 0.04, "mean_absolute_difference_as_percent_of_the_mean_size": 1.4, "mean_absolute_difference_in_changes_between_members_as_percent_of_their_mean_size": 3.6}, "RPBE against r²SCAN+rVV10": {"on_each_member's_sign": {"agree": 2, "disagree": 0}, "on_each_pair's_order": {"agree": 1, "disagree": 0}, "mean_difference": 0.93, "mean_absolute_difference_as_percent_of_the_mean_size": 33.1, "mean_absolute_difference_in_changes_between_members_as_percent_of_their_mean_size": 8.9}}}]}